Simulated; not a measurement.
{"formula": "Sb3AsS6", "space_group": "P2_1/m", "property": "spin–orbit splittings at the band edges", "method": {"name": "r²SCAN with spin–orbit coupling", "program": "dft", "known_error": "In our tests on 11 semiconductors with no atom heavier than tellurium, r²SCAN's split-off energies were typically 5% under the measured ones (in Carrier and Wei, arXiv:cond-mat/0403409), while its gaps are usually too narrow, and its spin splittings have had only one test against measurement (Sakano et al., arXiv:1205.3005)."}, "notes": ["The bands, and so the gap, were made self-consistent with spin–orbit coupling, with no atom moved.", "The crystal has an inversion, which with time reversal keeps every level twofold, so no band's spins are split.", "Coordinates of k are in the reciprocal axes of the conventional cell."], "caution": "The crystal's structure or ground state is in some doubt; see the notes after the results.", "structure": {"cell": {"a": 11.355, "b": 3.761, "c": 11.848, "beta": 102.1}, "sites": [["Sb", "2e", 0.0616, 0.25, 0.1459], ["Sb", "2e", 0.4484, 0.25, 0.6696], ["Sb", "2e", 0.8478, 0.25, 0.4209], ["As", "2e", 0.6818, 0.25, 0.9557], ["S", "2e", 0.1076, 0.25, 0.4256], ["S", "2e", 0.114, 0.25, 0.9549], ["S", "2e", 0.2736, 0.25, 0.7514], ["S", "2e", 0.4476, 0.25, 0.111], ["S", "2e", 0.6315, 0.25, 0.4755], ["S", "2e", 0.7678, 0.25, 0.7962]], "relaxed_in": "r²SCAN+rVV10", "starting_structure": "a calculated one from the Alexandria database"}, "values": {"r²SCAN_gap_without_the_coupling_eV": 0.46, "r²SCAN_gap_with_the_coupling_eV": 0.44, "valence_top_at": "near k = (0.5, 0.15, −0.48)", "conduction_bottom_at": "near k = (0.19, 0, 0.03)", "valence_spin_splitting_meV": 0, "valence_spin_splitting_coefficient_α_eV_Å": 0, "conduction_spin_splitting_meV": 0, "conduction_spin_splitting_coefficient_α_eV_Å": 0}, "ground_state": {"method": "r²SCAN+rVV10", "program": "dft", "energy_above_hull_meV_per_atom": 73, "magnetic_order": "none"}, "notes_on_the_results": {"notes": ["Without the coupling, neither edge is a threefold level that lies clear of the other bands, so no split-off energy is given.", "The remaining notes are on the crystal's structure and ground state.", "The crystal's relaxation moved far from the starting structure.", "Started from a learned potential's guess instead, DFT relaxes the crystal into another form, with space group P2_1/m and 25.17 Å³ per atom, which is 9 meV per atom lower.", "Another structure of this formula, one from the Materials Project in space group Pmc2_1, lies 52 meV per atom below the crystal.", "In r²SCAN+rVV10, a gap as narrow as this crystal's is often half the real one, or less."]}, "run_times": {"this_property": ["r²SCAN single point (20 atoms, 20 k-points): 12 s on 4 vCPUs (AMD EPYC).", "r²SCAN single point (20 atoms, 90 k-points): 10 s on 16 vCPUs (AMD EPYC).", "r²SCAN single point with band energies, 2 runs (20 atoms, 48 k-points): 10 s (bands at 20 k-points) and 17 s (bands at 91 k-points) on 16 vCPUs (AMD EPYC).", "r²SCAN+SOC single point with band energies (20 atoms, 36 k-points, with a search for the band edges over many further k-points): 36 s on 16 vCPUs (AMD EPYC).", "Together these used 20 vCPU-minutes."]}}